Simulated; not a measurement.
{"formula": "LiEu4B3N6", "space_group": "Im-3m", "property": "plasma frequency and Fermi velocity", "method": {"name": "r²SCAN", "program": "The DFT code and BoltzTraP2 26.3.1", "known_error": "In our tests on 28 metals, its plasma frequencies missed the measured ones by 13% in the median and were mostly too high, most of all in the magnets Fe and FeSn, at 1.7 and 2.6 times the measured."}, "notes": ["BoltzTraP2 interpolated the bands from 286 irreducible k-points. The sums over the Fermi surface are at 300 K, without spin–orbit coupling. The plasma frequency is Drude's, unscreened. All electrons are taken to have one mean free path λ, which isn't calculated. Correlations that make electrons heavier are left out.", "r²SCAN puts europium's filled 4f states too high, so the real crystal may be a semiconductor, with no Fermi surface.", "These are the figures of the magnetic order that is given, and can change much with that order.", "The remaining notes are on the crystal's structure and ground state.", "r²SCAN can make the volume of a compound of divalent Eu 5% too small.", "r²SCAN can choose the wrong magnetic order in a metal."], "caution": "Some of these results are doubtful; see the notes after them.", "values": {"plasma_frequency_eV": 0.82, "rms_fermi_velocity_1e5_m_per_s": 2.02, "resistivity_times_mean_free_path_1e-16_ohm_m2": 198, "spin_polarisation_of_current_percent": 100}, "structure": {"cell": {"a": 7.323}, "sites": [["Li", "2a", 0, 0, 0], ["Eu", "8c", 0.25, 0.25, 0.25], ["B", "6b", 0, 0.5, 0.5], ["N", "12e", 0.3163, 0, 0]], "relaxed_in": "r²SCAN", "starting_structure": "a measured one from the Crystallography Open Database"}, "ground_state": {"method": "r²SCAN", "program": "dft", "energy_above_hull_meV_per_atom": 0, "magnetic_order": "ferromagnetic"}, "notes_on_the_results": {"notes": ["The mean plasma frequency is 0.82 eV for the majority spin and 0.00 eV for the minority spin, which add in squares. In these sums the two spins have 0.09 and 0.00 states per eV and atom. With one relaxation time, the current's spin polarisation is 100%, in favour of the majority spin.", "In this method it has few carriers, whose number rests on a slight overlap of the bands, so these figures are only rough.", "The remaining notes are on the crystal's structure and ground state.", "r²SCAN puts europium's filled 4f states too high, which often closes a gap, and then makes its magnetic order unreliable. In that functional the crystal's electrons nearly fill whole bands, so the real one may well be a semiconductor."]}, "run_times": {"this_property": ["r²SCAN single point with band energies, 7 runs (14 atoms, 8×8×8 k-mesh, spin-polarised): from 12 s (bands at 29 k-points) to 47 s (bands at 320 k-points) on 16 vCPUs (AMD EPYC), summing to 3.0 min.", "BoltzTraP2, band interpolation and Boltzmann transport, 4 runs (14 atoms, 28 bands): from 7 s (56 irreducible k-points) to 10 s (286 irreducible k-points) on 4 vCPUs (AMD EPYC), summing to 36 s.", "Together these used 51 vCPU-minutes."]}}